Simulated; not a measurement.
{"series": "Ta(CH3O)* → Ta* + CH3O*, on the clean faces of conductors", "what_changes": "the face", "about": "These values are gathered from the members' own records, and the series may have further members that aren't given here. A pair of members is compared in the methods that have both. The methods disagree on it if two put it in opposite orders, each by more than any stated margin, and it's otherwise too close to tell if one is within that margin. Signs are counted likewise. A percentage is null where the mean size is within the margin. Agreement between methods doesn't show that they're right.", "quantities": [{"quantity": "the reaction's energy, in eV", "methods_and_checks": ["Plane-wave PAW DFT. rev-vdW-DF2 made the structures and vibrations, from starts that learned potentials proposed, and r²SCAN+rVV10, optB88-vdW and RPBE are single points on those structures. optB88-vdW is close kin to rev-vdW-DF2, so their agreement shows little, and RPBE has no dispersion, so it binds large fragments too weakly. A star marks what is adsorbed. Each fragment is alone in its cell on a clean face, where a film that grows is crowded and rough. Energies are electronic, with no zero-point energy unless they say so. Against 9 binding energies of H, O and small molecules on Ru, Rh and Ir, derived from measurements, the mean absolute error was 0.33 eV (29% of the mean size) in rev-vdW-DF2, 0.49 (43%) in r²SCAN+rVV10, 0.33 (29%) in optB88-vdW and 0.29 (25%) in RPBE. In rev-vdW-DF2, all of them were too strong. RPBE's error is mostly that of NH₃ and two alkanes, which it binds too weakly or not at all. In rev-vdW-DF2, 7 differences between them of over 0.2 eV (0.61 on average) were 25% off, and 100% had the right sign. So rev-vdW-DF2 missed our pass mark (0.2 eV and 25%, with differences under 50% off and 85% right in sign). Trends between faces are barely tested. No measured case had a halogen, a precursor or a large ligand, or was on Mo or a compound. In all 26 whole reactions that were checked against tabulated enthalpies (of metal halides, carbonyls and RuO₄), all four methods put the way from the gaseous precursor to the film too far uphill, by a mean 1.6 to 1.9 eV a molecule (47% to 57% of the mean size). Their spread doesn't show this error, and how it's shared among the steps is unknown."], "members": [{"member": "Al₃Ta(110)", "rev-vdW-DF2": 0.57, "r²SCAN+rVV10": 0.8, "optB88-vdW": 0.54, "RPBE": 0.89}, {"member": "TaSi₂(10-12)", "rev-vdW-DF2": 1.05, "r²SCAN+rVV10": 1.07, "optB88-vdW": 1.04, "RPBE": 1.4}, {"member": "ε-TaN(10-11)", "rev-vdW-DF2": 0.48, "r²SCAN+rVV10": 0.52, "optB88-vdW": 0.47, "RPBE": 0.98}], "agreement": {"margin": 0.05, "all methods but RPBE": {"on_each_member's_sign": {"agree": 3, "disagree": 0}, "on_each_pair's_order": {"agree": 3, "disagree": 0}}, "all methods": {"on_each_member's_sign": {"agree": 3, "disagree": 0}, "on_each_pair's_order": {"agree": 2, "disagree": 1}}, "r²SCAN+rVV10 against rev-vdW-DF2": {"on_each_member's_sign": {"agree": 3, "disagree": 0}, "on_each_pair's_order": {"agree": 3, "disagree": 0}, "mean_difference": 0.0967, "mean_absolute_difference_as_percent_of_the_mean_size": 13.8, "mean_absolute_difference_in_changes_between_members_as_percent_of_their_mean_size": 36.8}, "optB88-vdW against rev-vdW-DF2": {"on_each_member's_sign": {"agree": 3, "disagree": 0}, "on_each_pair's_order": {"agree": 3, "disagree": 0}, "mean_difference": -0.0167, "mean_absolute_difference_as_percent_of_the_mean_size": 2.4, "mean_absolute_difference_in_changes_between_members_as_percent_of_their_mean_size": 3.5}, "RPBE against rev-vdW-DF2": {"on_each_member's_sign": {"agree": 3, "disagree": 0}, "on_each_pair's_order": {"agree": 2, "disagree": 1}, "mean_difference": 0.39, "mean_absolute_difference_as_percent_of_the_mean_size": 55.7, "mean_absolute_difference_in_changes_between_members_as_percent_of_their_mean_size": 31.6}}}, {"quantity": "the barrier, as the rise from the reactants to the highest of them, the top and the products, in eV", "methods_and_checks": ["Plane-wave PAW DFT. rev-vdW-DF2 made the structures and vibrations, from starts that learned potentials proposed, and r²SCAN+rVV10, optB88-vdW and RPBE are single points on those structures. optB88-vdW is close kin to rev-vdW-DF2, so their agreement shows little, and RPBE has no dispersion, so it binds large fragments too weakly. A star marks what is adsorbed. Each fragment is alone in its cell on a clean face, where a film that grows is crowded and rough. Energies are electronic, with no zero-point energy unless they say so. Against 15 barriers of small molecules on Ru, Rh, Ir and NiAl, derived from measurements (three are those of functionals that match molecular beams, one of them RPBE), the mean absolute error was 0.41 eV (46% of the mean size) in rev-vdW-DF2, 0.50 (55%) in r²SCAN+rVV10, 0.35 (39%) in optB88-vdW and 0.16 (18%) in RPBE. On average rev-vdW-DF2 put the 7 from the gas 0.56 eV (77%) too low, the 5 splittings on the surface 0.29 eV (31%) too low and the 3 recombinations 0.28 eV (22%) too high. In rev-vdW-DF2, 29 differences between them of over 0.2 eV (0.87 on average) were 58% off, and 86% had the right sign. So rev-vdW-DF2 missed our pass mark (0.2 eV and 25%, with differences under 50% off and 85% right in sign). RPBE met it. Trends between faces are barely tested. No measured case had a halogen, a precursor or a large ligand, or was on Mo or a silicide. In all 26 whole reactions that were checked against tabulated enthalpies (of metal halides, carbonyls and RuO₄), all four methods put the way from the gaseous precursor to the film too far uphill, by a mean 1.6 to 1.9 eV a molecule (47% to 57% of the mean size). Their spread doesn't show this error, and how it's shared among the steps is unknown."], "members": [{"member": "Al₃Ta(110)", "rev-vdW-DF2": 1.0, "r²SCAN+rVV10": 1.25, "optB88-vdW": 0.96, "RPBE": 1.33}, {"member": "TaSi₂(10-12)", "note": "On a rigid slab the saddle has no imaginary mode, so its lowest one is left out of the rates. ", "r²SCAN+rVV10": 1.99, "optB88-vdW": 1.75, "RPBE": 2.11}, {"member": "ε-TaN(10-11)", "rev-vdW-DF2": 1.24, "r²SCAN+rVV10": 1.31, "optB88-vdW": 1.2, "RPBE": 1.42}]}]}